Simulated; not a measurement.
{"formula": "KMgH9C2O10", "space_group": "P-1", "property": "band gap under pressure", "method": {"name": "r²SCAN, from cells of slightly less and more volume with the shape and atoms relaxed, at 0 K", "program": "dft", "known_error": "In our tests of r²SCAN on nine mostly stiff crystals without moments, the gap's dE/d ln V was on average 1.0 eV from the measured one and its dE/dP 7 meV per GPa, though a soft crystal's error per GPa can be many times that."}, "notes": ["The remaining notes are on the crystal's structure and ground state.", "The gap in r²SCAN is typically 20 to 30% too narrow, by our tests."], "structure": {"cell": {"a": 5.305, "b": 6.669, "c": 6.985, "alpha": 116.32, "beta": 90.55, "gamma": 107.5}, "sites": [["K", "1a", 0, 0, 0], ["Mg", "1h", 0.5, 0.5, 0.5], ["H", "1c", 0, 0.5, 0], ["H", "2i", 0.0034, 0.668, 0.4256], ["H", "2i", 0.195, 0.2061, 0.5991], ["H", "2i", 0.3639, 0.7472, 0.8734], ["H", "2i", 0.4245, 0.9176, 0.7609], ["C", "2i", 0.3722, 0.6938, 0.2024], ["O", "2i", 0.1374, 0.2714, 0.51], ["O", "2i", 0.1983, 0.6721, 0.0524], ["O", "2i", 0.2927, 0.5681, 0.2986], ["O", "2i", 0.3919, 0.1597, 0.7564], ["O", "2i", 0.4629, 0.7847, 0.7682]], "relaxed_in": "r²SCAN", "starting_structure": "a calculated one from the Materials Project"}, "values": {"gap_slope_with_pressure_meV_per_GPa": 179, "gap_slope_with_log_volume_eV": -5.45, "least_direct_gap_slope_with_log_volume_eV": -5.77, "hydrostatic_bulk_modulus_GPa": 30.4}, "ground_state": {"method": "r²SCAN", "program": "dft", "energy_above_hull_meV_per_atom": 1, "band_gap_eV": 5.79, "magnetic_order": "none"}, "notes_on_the_results": {"notes": ["With 2% less and more volume (steps of 0.02 in ln V), and the shape and atoms relaxed, the pressure changes by +0.65 and −0.57 GPa, which is a bulk modulus of 30.4 GPa. Each 1% of volume changes a by 0.25%, b by 0.18% and c by 0.25%, and the angles too.", "The r²SCAN gap changes by +109 meV when squeezed and by −109 meV when stretched, so dE/d ln V is −5.45 eV and dE/dP is 179.1 meV per GPa.", "The least direct gap changes by +116 meV when squeezed and by −115 meV when stretched, so its dE/d ln V is −5.77 eV and its dE/dP is 189.6 meV per GPa."]}, "run_times": {"this_property": ["r²SCAN relaxation in a fixed cell, 11 runs (23 atoms, 210 k-points): from 13 s (1 step) to 38 s (7 steps) on 16 vCPUs (AMD EPYC), summing to 4.6 min.", "r²SCAN single point with band energies, 3 runs (23 atoms, bands at 78 k-points): from 7 s (60 k-points) to 9 s (48 k-points) on 16 vCPUs (AMD EPYC), summing to 24 s.", "Together these used 79 vCPU-minutes."]}}